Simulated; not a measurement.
{"formula": "Eu3In2P4", "space_group": "Pnnm", "property": "Bader charges", "method": {"name": "r²SCAN+rVV10, with Bader's analysis of the density", "program": "our DFT code", "known_error": "In our tests on over 100 crystals, our DFT code's and VASP's mean charges of an element differed by 0.01 e in the median, and by about 0.3 e at most, in perchlorates, where our DFT code's match a calculation with all the electrons."}, "notes": ["Sites are numbered by element in the order of the structure's list, and are given only where an element's atoms differ by 0.05 e or more.", "A Bader charge is not an oxidation state: in a salt it's usually smaller, and in an alloy it also counts how the atoms share the space.", "Our own script averages the atoms' charges, and gives any maximum of the density on a bond between two like atoms of a non-metal or metalloid to those atoms.", "Electrons between the atoms, as in an electride, count as an atom's unless the density has a maximum there.", "The remaining notes are on the crystal's structure and ground state.", "r²SCAN can make the volume of a compound of divalent Eu 5% too small."], "caution": "The crystal's structure or ground state is in some doubt; see the notes after the results.", "structure": {"cell": {"a": 6.549, "b": 15.943, "c": 4.272}, "sites": [["Eu", "2a", 0, 0, 0], ["Eu", "4g", 0.2903, 0.1974, 0], ["In", "4g", 0.1425, 0.4114, 0], ["P", "4g", 0.2301, 0.8298, 0], ["P", "4g", 0.2472, 0.5692, 0]], "relaxed_in": "r²SCAN+rVV10", "starting_structure": "a measured one from the Crystallography Open Database"}, "values": {"mean_charges_e": {"Eu": 1.39, "In": 0.75, "P": -1.41}, "charges_of_unlike_sites_e": {"P1": -1.45, "P2": -1.38}, "mean_basin_volumes_Å3": {"Eu": 20.3, "In": 20.7, "P": 30.2}}, "ground_state": {"method": "r²SCAN+rVV10", "program": "our DFT code", "energy_above_hull_meV_per_atom": 0, "magnetic_order": "ferromagnetic"}, "notes_on_the_results": {"notes": ["The remaining notes are on the crystal's structure and ground state.", "Learned potentials relaxed some other structures of this formula and put them higher, and DFT didn't calculate them, so one may still be lower.", "r²SCAN puts europium's filled 4f states too high, which often closes a gap, and then makes its magnetic order unreliable. In that functional the crystal's electrons nearly fill whole bands, so the real one may well be a semiconductor.", "r²SCAN+rVV10 can choose the wrong magnetic order in a metal."]}, "run_times": {"this_property": ["Our DFT code, r²SCAN+rVV10 single point with Bader charges (18 atoms, 192 k-points, spin-polarised): 2.0 min on 16 vCPUs (AMD EPYC)."]}}